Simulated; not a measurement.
{"formula": "La2Mo2Si2C", "space_group": "C2/m", "property": "optical response and colour of a metal", "method": {"name": "r²SCAN", "program": "dft", "known_error": "In our tests on 21 metals, its reflectance near 633 nm missed the measured one by 4 percentage points in the median, but by 19 to 28 in copper, TiN and AuAl₂, and in an earlier test by 38 in VN."}, "notes": ["The spectrum is that of independent particles, without local fields or spin–orbit coupling. The free electrons' damping isn't calculated, but taken as 0.1 eV. The transitions between bands are smeared by 0.1 eV, and their lifetimes, which would smooth peaks and dips, are left out.", "A reflectance is a flat surface's at normal incidence, and the colour is that of its mirror reflection in daylight. They and ε are means over polarisations. The film is free-standing and has that mean ε, and the sunlight is AM1.5G. The sphere is far smaller than the wavelength, and a value for a range is a mean over photon energy.", "r²SCAN misplaces the f levels of La, so the transitions from or to them are unreliable.", "The lowest plasmon is taken as the first energy at which ε₁ rises through zero with an ε₂ under 2, or under 5 if that zero is sharp. The strongest peak of energy loss can lie far higher. Over 8 eV ε₁ often grazes zero, so the plasmon can be many eV wide, and another zero could have counted. Its energy hasn't been tested against measurement."], "structure": {"cell": {"a": 11.389, "b": 3.985, "c": 7.515, "beta": 126.71}, "sites": [["La", "4i", 0.4224, 0, 0.6966], ["Mo", "4i", 0.2035, 0, 0.0765], ["Si", "4i", 0.1378, 0, 0.6854], ["C", "2a", 0, 0, 0]], "relaxed_in": "r²SCAN", "starting_structure": "a calculated one from the Open Quantum Materials Database"}, "values": {"unscreened_plasma_energy_of_free_electrons_eV": 1.88, "least_unscreened_plasma_energy_over_polarisations_eV": 1.49, "polarisation_of_plasmon_and_onset": "in the direction in which the crystal conducts best", "lowest_plasmon_eV": 15.16, "interband_onset_eV": null, "reflectance_percent": {"450 nm": 47, "550 nm": 49, "633 nm": 49, "650 nm": 49}, "permittivity_at_633_nm": {"ε1": 7.0, "ε2": 20}, "interband_ε2": {"0.5 eV": 34, "0.75 eV": 31, "1 eV": 30, "1.25 eV": 25, "1.5 eV": 24, "2 eV": 20, "3 eV": 15, "5 eV": 9.6}, "colour_CIELAB": {"L*": 75, "a*": 0, "b*": 2, "C*": 2}, "sunlight_absorbed_by_an_opaque_piece_percent": 49, "daylight_through_a_10_nm_film_percent": 24, "width_of_hyperbolic_range_eV": 0.0, "absorption_of_a_small_sphere_in_water_um2_per_um3": {"400 to 700 nm": 13, "700 to 1350 nm": 4.6}, "mean_interband_ε2_from_800_to_2500_nm": 28}, "ground_state": {"method": "r²SCAN", "program": "dft", "energy_above_hull_meV_per_atom": 0, "magnetic_order": "none"}, "notes_on_the_results": {"notes": ["The free electrons' plasma energy is 1.88 eV (2.2 at 5° from a, 1.8 along b and 1.5 nearly perpendicular to the ab plane). The plasmon is given for light polarised in the direction in which the crystal conducts best. That polarisation's ε₁ first rises through zero at 0.28 eV, but with an ε₂ of 72 that is too damped to count as a plasmon. The lowest zero that is sharp, or has little loss, is the plasmon at 15.16 eV.", "For light polarised in the direction in which the crystal conducts best, the ε₂ of the transitions between bands is already over 1 at 0.3 eV, the lowest energy that is looked at, so no onset is given. A clear window, in which it stays under 1 just above the plasmon, is looked for only where the plasmon lies under 5 eV.", "At 633 nm, depending on the polarisation, the reflectance runs from 46 to 52%, a contrast of 6 points.", "The absorption of a small sphere of it in water has no strong, clear peak between 0.5 and 5 eV, but rises to 51 μm² per μm³ by 5 eV. The sphere's plasmon needs ε₁ near −3.5 and a small ε₂.", "From 4.02 eV to 5.79 eV, ε₁ is negative for one polarisation and positive for another, and that is the widest of several such stretches. But to count as hyperbolic it has to be larger in size than ε₂ in both, and no such range is 0.05 eV wide. Within that stretch it comes nearest at 4.24 eV, where ε is −1.0 + 10i along b and 1.6 + 10i perpendicular to the ab plane."]}, "run_times": {"this_property": ["r²SCAN single point with independent-particle optics (7 atoms, 450 k-points, 106 bands, k·p interpolation between the k-points): 2.1 min on 4 vCPUs (Intel Xeon)."]}}